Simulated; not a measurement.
{"formula": "KCdSbTe3", "space_group": "P2_1/m", "property": "relaxed structure and formation energy", "method": {"name": "r²SCAN+rVV10", "program": "dft"}, "notes": ["A learned potential took the relaxation's first steps, and DFT finished it. No distortion of lower symmetry was looked for, except any that an order of spins or orbitals brings, so the crystal may be unstable against one.", "The values with spin–orbit coupling rest on a further run, with no atom moved. All the others leave it out.", "The hull is built from a list of measured and predicted phases of these elements, in the same method. Most of those were relaxed by a learned potential and then loosely by DFT, which in a few left the potential's cell as it was.", "A label such as Te1 counts that element's sites, in the structure's order.", "The formation energy is relative to bcc K, hcp Cd, rhombohedral Sb and trigonal Te.", "Our list of phases has no other structure of this formula, so none was compared.", "The gap in r²SCAN+rVV10 is typically 20 to 30% too narrow, by our tests.", "With spin–orbit coupling a gap in r²SCAN+rVV10 is usually too narrow, so it needn't be nearer the real one than the gap without."], "structure": {"cell": {"a": 9.371, "b": 4.481, "c": 10.454, "beta": 105.47}, "sites": [["K", "2e", 0.2031, 0.25, 0.2513], ["Cd", "2e", 0.0865, 0.25, 0.6126], ["Sb", "2e", 0.6711, 0.25, 0.1236], ["Te", "2e", 0.108, 0.25, 0.8869], ["Te", "2e", 0.5491, 0.25, 0.8432], ["Te", "2e", 0.77, 0.25, 0.4689]], "relaxed_in": "r²SCAN+rVV10", "before_relaxation": {"source": "a calculated one from the Alexandria database", "space_group": "P2_1/m", "cell": {"a": 9.667, "b": 4.537, "c": 10.641, "beta": 105.82}, "sites": [["K", "2e", 0.2012, 0.25, 0.2469], ["Cd", "2e", 0.086, 0.25, 0.6117], ["Sb", "2e", 0.6681, 0.25, 0.1262], ["Te", "2e", 0.1162, 0.25, 0.8858], ["Te", "2e", 0.548, 0.25, 0.8467], ["Te", "2e", 0.7748, 0.25, 0.4693]]}}, "values": {"formation_energy_eV_per_atom": -0.574, "energy_above_hull_meV_per_atom": 6, "cohesive_energy_eV_per_atom": 2.67, "band_gap_eV": 1.22, "gap_is_direct": false, "least_direct_gap_eV": 1.51, "density_g_per_cm3": 5.15, "volume_Å3_per_atom": 35.26, "magnetic_order": "none", "formation_energy_with_spin_orbit_eV_per_atom": -0.565, "band_gap_with_spin_orbit_eV": 1.1, "least_direct_gap_with_spin_orbit_eV": 1.28, "dimensions_of_bonding": 3, "is_polar": false, "nearest_neighbours_Å": {"Cd–Te": 2.82, "Sb–Te": 2.85, "K–Te": 3.55}, "neighbours": {"K": "7 Te at 3.55 to 3.67 Å", "Cd": "4 Te (1 at 2.82, 2 at 2.86 and 1 at 2.95 Å) and 2 Cd at 3.34 Å [CdTe₄ tetrahedron, angles 103 to 113°]", "Sb": "6 Te at 2.85 to 3.48 Å", "Te1": "1 Cd at 2.82 Å, 2 Sb at 3.07 Å and 3 K (2 at 3.66 and 1 at 3.67 Å)", "Te2": "3 Sb (1 at 2.85 and 2 at 3.13 Å) and 2 K at 3.55 Å", "Te3": "3 Cd (2 at 2.86 and 1 at 2.95 Å), 1 Sb at 3.48 Å and 2 K at 3.64 Å"}, "shortest_distances_of_other_pairs_Å": {"Cd–Sb": 3.8}, "lowest_mixture_of_other_formulas": [{"formula": "KSbTe2", "space_group": "R-3m", "share_of_atoms": 0.667, "formation_energy_eV_per_atom": -0.611, "structure_is_by_analogy": true}, {"formula": "CdTe", "space_group": "F-43m", "share_of_atoms": 0.333, "formation_energy_eV_per_atom": -0.517, "structure_is_from": "the Materials Project"}], "energy_above_that_mixture_meV_per_atom": 6}, "notes_on_the_results": {"notes": ["Through its 4 Te, Cd shares edges with 2 Cd and 2 Sb, and corners with 2 Cd (Cd–Te–Cd 103°) and 1 Sb. Through its 6 Te, Sb shares edges with 2 Cd and 4 Sb, and a corner with 1 Cd. That count leaves out K.", "No moments survive from a start with parallel spins.", "The band gap is indirect, from a point near k = (0, 0.17, 0.5) to the zone-boundary point k = (0.5, 0, 0). The least direct gap lies at the zone-boundary point k = (0.5, 0, 0). Here k is in the reciprocal axes of the conventional cell."], "on_the_method": {"known_error": "On compounds with a large volume per atom in our tests, it missed measured formation enthalpies by 0.06 eV per atom and volumes by 1.7% on average. Its competing phases and elements may have used any of our builds. Put on one zero, their energies agreed within 0.13 meV per atom in nine of ten, but about one magnetic run in fifty ended in another state."}}, "run_times": {"relaxation_and_ground_state": ["The learned potential PET-MAD, first guess at the structure, which DFT may not use (12 atoms): 13 s on 4 vCPUs (AMD EPYC).", "r²SCAN+rVV10 single point, 2 runs (12 atoms): 9 s (18 k-points) and 26 s (30 k-points, spin-polarised) on 4 vCPUs (Intel Xeon).", "r²SCAN+rVV10 relaxation, 2 runs (12 atoms): 10 s (30 k-points, 10 steps) and 13 s (100 k-points, 5 steps) on 16 vCPUs.", "r²SCAN+rVV10 single point with band energies, 2 runs (12 atoms, 30 k-points): 5 s (bands at 40 k-points) and 13 s (bands at 58 k-points) on 16 vCPUs.", "r²SCAN+rVV10 single point with band energies (12 atoms, 30 k-points, bands at 10 k-points): 14 s on 4 vCPUs (Intel Xeon).", "r²SCAN+rVV10+SOC single point with band energies, 2 runs (12 atoms, 18 k-points): 18 s (bands at 14 k-points) and 19 s (with a search for the band edges over many further k-points) on 16 vCPUs.", "Together these used 25 vCPU-minutes."]}}